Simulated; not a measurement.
{"formula": "V2MoSn", "space_group": "P4/mmm", "property": "Mössbauer parameters", "of": {"nucleus": "119Sn"}, "method": {"name": "r²SCAN", "program": "dft", "known_error": "In our tests its isomer shifts missed 27 measured ones by 0.12 mm/s on average, and its splittings were typically a quarter off, and too large for tin(II)."}, "notes": ["The parameters are for atoms at rest. Velocities are for the γ ray of 23.87 keV. The splitting has the sign of eQVzz, for the excited level's tabulated quadrupole moment Q of −132 mb (Stone, IAEA, INDC(NDS)-0833, 2021).", "The hyperfine field rests on the calculated magnetic order, leaves out its orbital and dipolar parts, and isn't given as a value. At Sb in Pd₂MnSb it was 15% too large (Phys. Rev. C 13, OSTI 7362589).", "The isomer shift is against CaSnO₃ or SnO₂, from the density at the nucleus by a straight line that is fitted to the measured shifts of 27 sites. How well it ranks similar crystals hasn't been tested.", "Spin–orbit coupling is left out, which can move the gradients at and beside Sn. In our tests it moved some heavy elements' by next to nothing, and Bi's in Bi₂Se₃ by over half.", "The gradients are those of the magnetic state, whose order, uneven filling of the orbitals or slight distortion can give a site a gradient or an asymmetry that the structure's symmetry forbids.", "The remaining notes are on the crystal's structure and ground state.", "r²SCAN puts grey tin, the reference for Sn, about 0.1 eV per atom too far below white tin, the metal (against the real difference in Mehl et al., arXiv:2010.07168). So a metal's formation energy can be about 0.1 eV too high for each Sn atom, as our fit to measured intermetallics also finds, with a wide scatter. That changes its energy above the hull only where elemental Sn is a competing phase."], "caution": "The crystal's structure or ground state is in some doubt; see the notes after the results.", "structure": {"cell": {"a": 3.287, "c": 5.83}, "sites": [["V", "2g", 0, 0, 0.2223], ["Mo", "1c", 0.5, 0.5, 0], ["Sn", "1d", 0.5, 0.5, 0.5]], "relaxed_in": "r²SCAN", "starting_structure": "a calculated one from the Alexandria database"}, "values": {"sites": {"Sn": {"isomer_shift_mm_per_s": 1.52, "quadrupole_splitting_mm_per_s": 0.85, "Vzz_1e21_V_per_m2": -10.2, "asymmetry": 0, "Vzz_axis": "along c (towards a neighbouring Mo)", "contact_hyperfine_field_T": null}}}, "ground_state": {"method": "r²SCAN", "program": "dft", "energy_above_hull_meV_per_atom": 107, "magnetic_order": "ferromagnetic", "kind_of_order_is_decided_in_this_method": false}, "notes_on_the_results": {"notes": ["At Sn the calculation gives a contact hyperfine field of −18.4 T, counted as positive along the crystal's net spin moment.", "By Löwdin's projections, Sn's valence shell holds 1.33 s and 3.09 p electrons, of which the p orbital along the axis of Vzz holds 1.10 electrons, and the two across it 0.99 each on average. These counts move charge from anions to cations, so they compare only between sites with like neighbours, and to about 0.03 electron. In our tests an imbalance of under 0.2 electron followed the gradient poorly. In a few test crystals an s electron was worth about +3.6 mm/s of shift, and a p electron −0.4.", "The remaining notes are on the crystal's structure and ground state.", "The magnetic order is undecided, since the lowest states are too close to rank with confidence. DFT often gives a metal weak moments that the real one lacks, so this one's may not be real."]}, "run_times": {"this_property": ["r²SCAN single point with electric field gradients, 2 runs (4 atoms, spin-polarised): 35 s (6,084 k-points) and 47 s (16,128 k-points) on 16 vCPUs (AMD EPYC).", "r²SCAN single point (4 atoms, 3,136 k-points, spin-polarised): 96 s on 4 vCPUs (Intel Xeon).", "Together these used 28 vCPU-minutes."]}}